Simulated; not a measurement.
{"formula": "NbNi4As2", "space_group": "P4_2/mnm", "property": "Bader charges", "method": {"name": "r²SCAN, with Bader's analysis of the density", "program": "our DFT code", "known_error": "In our tests on over 100 crystals, our DFT code's and VASP's mean charges of an element differed by 0.01 e in the median, and by about 0.3 e at most, in perchlorates, where our DFT code's match a calculation with all the electrons."}, "notes": ["A Bader charge is not an oxidation state: in a salt it's usually smaller, and in an alloy it also counts how the atoms share the space.", "Our own script averages the atoms' charges, and gives any maximum of the density on a bond between two like atoms of a non-metal or metalloid to those atoms.", "Electrons between the atoms, as in an electride, count as an atom's unless the density has a maximum there."], "structure": {"cell": {"a": 6.95, "c": 3.678}, "sites": [["Nb", "2a", 0, 0, 0], ["Ni", "8i", 0.1598, 0.5879, 0], ["As", "4f", 0.2826, 0.2826, 0]], "relaxed_in": "r²SCAN", "starting_structure": "a calculated one, made by putting other elements into a structure from the Materials Project or the Crystallography Open Database and relaxing it with the learned potential PET-OMat"}, "values": {"mean_charges_e": {"Nb": 1.3, "Ni": -0.04, "As": -0.57}, "mean_basin_volumes_Å3": {"Nb": 14.5, "Ni": 10.9, "As": 15.3}}, "ground_state": {"method": "r²SCAN", "program": "our DFT code", "energy_above_hull_meV_per_atom": 24, "magnetic_order": "none"}, "run_times": {"this_property": ["Our DFT code, r²SCAN single point with Bader charges (14 atoms, 504 k-points): 34 s on 4 vCPUs (AMD EPYC)."]}}